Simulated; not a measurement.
{"formula": "CaZnSbF", "space_group": "P4/nmm", "property": "electric field gradients and quadrupole couplings", "method": {"name": "r²SCAN", "program": "dft", "known_error": "In our tests on 74 crystals, 83 quadrupole couplings of various elements lay typically 10% from the measured ones, and within 25% four times in five, though small ones can be far off."}, "notes": ["The gradients are for atoms at rest. Vzz is the tensor's principal value of largest size. A coupling is the size of eQVzz/h, for the isotope's tabulated quadrupole moment Q (Stone, IAEA, INDC(NDS)-0833, 2021).", "Spin–orbit coupling is left out, which can move the gradients at and beside Sb. In our tests it moved some heavy elements' by next to nothing, and Bi's in Bi₂Se₃ by over half.", "The remaining notes are on the crystal's structure and ground state.", "With spin–orbit coupling a gap in r²SCAN is usually too narrow, so it needn't be nearer the real one than the gap without."], "caution": "The crystal's structure or ground state is in some doubt; see the notes after the results.", "values": {"sites": {"Ca": {"Vzz_1e21_V_per_m2": 1.72, "asymmetry": 0.0, "isotope": "43Ca", "quadrupole_coupling_size_MHz": 1.7, "highest_NQR_line_MHz": 0.363}, "Zn": {"Vzz_1e21_V_per_m2": -1.1, "asymmetry": 0.0, "isotope": "67Zn", "quadrupole_coupling_size_MHz": 3.24, "highest_NQR_line_MHz": 0.971}, "Sb": {"Vzz_1e21_V_per_m2": 4.44, "asymmetry": 0.0, "Vzz_axis": "along c", "isotope": "121Sb", "quadrupole_coupling_size_MHz": 58.3, "highest_NQR_line_MHz": 17.5}, "F": {"Vzz_1e21_V_per_m2": -1.24, "asymmetry": 0.0}}}, "structure": {"origin_choice": 2, "cell": {"a": 4.162, "c": 9.204}, "sites": [["Ca", "2c", 0.25, 0.25, 0.3717], ["Zn", "2a", 0.75, 0.25, 0], ["Sb", "2c", 0.25, 0.25, 0.812], ["F", "2b", 0.75, 0.25, 0.5]], "relaxed_in": "r²SCAN", "starting_structure": "a calculated one from the Alexandria database"}, "ground_state": {"method": "r²SCAN", "program": "dft", "energy_above_hull_meV_per_atom": 44, "magnetic_order": "none"}, "notes_on_the_results": {"notes": ["By Löwdin's projections, Sb's p orbital along the axis of Vzz holds 1.48 electrons, and the two across it 1.50 each on average. These counts move charge from anions to cations, so they compare only between sites with like neighbours, and to about 0.03 electron. In our tests an imbalance of under 0.2 electron followed the gradient poorly.", "The remaining notes are on the crystal's structure and ground state.", "Without spin–orbit coupling, a narrow gap in r²SCAN of a compound of Sb, Te, Hg or Tl can be too wide as well as too narrow."]}, "run_times": {"this_property": ["r²SCAN single point with electric field gradients (8 atoms, 256 k-points): 8 s on 4 vCPUs (AMD EPYC).", "r²SCAN single point (8 atoms, 256 k-points): 11 s on 4 vCPUs (AMD EPYC).", "Together these used 76 vCPU-seconds."]}}